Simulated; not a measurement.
{"formula": "BaLa2MnSe5", "space_group": "I4/mcm", "property": "magnetic ordering temperature, exchange couplings and magnons", "method": {"name": "r²SCAN+rVV10 fit to collinear orders' energies, with a classical Monte Carlo", "program": "The DFT code and UppASD 6.0.2", "known_error": "On insulators in our tests, it came within a quarter of the measured ordering temperature for 8 of 17, and was mostly too high."}, "notes": ["The couplings are from the energies of collinear orders, with the relaxed crystal held. 11 runs were made, in cells of up to 36 atoms. The k-meshes have 15 to 27 points.", "The magnons are from linear spin-wave theory without anisotropy.", "The Curie–Weiss temperature is much rougher than an ordering temperature, and can have the wrong sign where couplings compete.", "A coupling's neighbours are the number of such pairs that an atom of its first site has, on average.", "With the same couplings, quantum spins S would have mean-field and Curie–Weiss temperatures (S + 1)/S times as large as these classical ones.", "For Cr, Mn, Fe and Ni, r²SCAN's couplings are about 1.2 to 2.2 times too strong (judging by Alaei et al., arXiv:2504.15764). Classical spins order too low, which partly hides that in the temperature.", "The remaining notes are on the crystal's structure and ground state.", "Without a U, the gap in r²SCAN+rVV10 of a compound with moments on an open d shell can be several times too narrow.", "r²SCAN+rVV10 can choose the wrong magnetic order, or give one to a crystal that really has none."], "caution": "Some of these results are doubtful; see the notes after them.", "values": {"neel_temperature_K": 62, "mean_field_temperature_K": 89, "curie_weiss_temperature_K": -89, "model_keeps_the_order": true, "magnon_bandwidth_meV": 9.2, "fastest_magnon_speed_km_per_s": 7.2, "slowest_magnon_speed_km_per_s": 4.0, "mean_spins_with_what_they_induce_μB": {"Mn": 5.0}, "chief_couplings": [{"pair": "Mn–Mn", "distance_Å": 5.85, "neighbours": 4, "spins": "opposed", "J_meV": -2.77}, {"pair": "Mn–Mn", "distance_Å": 7.19, "neighbours": 2, "spins": "opposed", "J_meV": -5.92}]}, "structure": {"cell": {"a": 8.274, "c": 14.383}, "sites": [["Ba", "4a", 0, 0, 0.25], ["La", "8h", 0.1591, 0.6591, 0], ["Mn", "4b", 0, 0.5, 0.25], ["Se", "4c", 0, 0, 0], ["Se", "16l", 0.1545, 0.6545, 0.3642]], "relaxed_in": "r²SCAN+rVV10", "starting_structure": "a guess, made by putting other elements into another crystal's structure, and relaxing or resizing it with learned potentials"}, "ground_state": {"method": "r²SCAN+rVV10", "program": "dft", "energy_above_hull_meV_per_atom": 0, "magnetic_order": "antiferromagnetic"}, "notes_on_the_results": {"notes": ["They are fitted to E = −Σ J e·e over pairs of unit vectors, so a positive J favours parallel spins. There are 4 couplings, out to 9.3 Å, which take in those of longer bonds. Of the couplings, 2 are too small to tell from none, and taken as none. The fit misses the energies by 1.2 meV per spin, where those energies span 24 meV per spin. So large a misfit could hide weak couplings that matter, so the results are rough.", "All of one atom's couplings add up to: Mn +22.9 meV. In such a sum each counts as positive where it favours this order. In the model, parallel spins lie 23 meV per spin above this order, with the structure held.", "In the model this order is stable against every small turn, so no spiral, canting or other order lies lower."]}, "run_times": {"this_property": ["r²SCAN+rVV10 single point, 2 runs (18 atoms, 3×3×3 k-mesh, spin-polarised): 31 to 42 s each on 4 vCPUs (AMD EPYC).", "r²SCAN+rVV10 single point, 9 runs (36 atoms, spin-polarised): from 15 s to 27 s (both of those: 18 k-points) on 16 vCPUs (AMD EPYC), summing to 3.0 min.", "UppASD, classical Heisenberg Monte Carlo temperature scan with the model's ground state and spin waves (2 spins and 6 couplings per cell, supercells of some thousands of spins): 25 s on 16 vCPUs (AMD EPYC).", "Together these used 60 vCPU-minutes."]}}